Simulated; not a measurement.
{"step": "Ru(acac)3* + H* → Ru(acac)2* + Hacac*", "covered_by": "H*, 8 in the cell, or 5.0 a nm²", "abbreviations": {"Hacac": "acetylacetone (enol), C5H8O2", "acac": "acetylacetonate, C5H7O2"}, "face": "Ru(0001)", "about": "Part of a network of reactions for the thermal atomic layer deposition of Ru on itself. The slab was cut from the crystal at rev-vdW-DF2's lattice (a = 2.711, c = 4.276 Å), and is 6.4 Å thick, with its lowest 50% of atoms held. In rev-vdW-DF2's tests of this slab with Cl, CO and an adatom, a finer k-mesh than the energies' moved an energy of adsorption by up to 0.01 eV (0.5%), a wider cell (where the site was the same) by 0.01 eV (0.6%), and more held layers by 0.07 eV (3.3%), where the percentages are of those energies' mean size.", "method": "Plane-wave PAW DFT in our DFT code. rev-vdW-DF2 made the structures and vibrations, from starts that learned potentials proposed, and r²SCAN+rVV10, optB88-vdW and RPBE are single points on those structures. optB88-vdW is close kin to rev-vdW-DF2, so their agreement shows little. RPBE has no dispersion, so it binds large fragments too weakly, to the slab and to each other. A star marks what is adsorbed. Energies are electronic, with no zero-point energy unless they say so. PET-MAD ran with D3 dispersion. The slab is Ru100, with its lowest 50 atoms held, in a cell of 1.59 nm² by 27.5 Å, with a dipole correction. Its k-mesh is 2×2 shifted for structures and 3×3 shifted for energies, which are extrapolated from a Gaussian smearing of 0.2 eV. Each energy had a search for lower electronic states. rev-vdW-DF2's also tested for a magnet, and the other methods have spin only where it found one. In a bond or a structure the slab's atoms are marked (s) and the layer's (l), and z is from the slab's highest atom under the layer alone. Atoms count as bonded within 1.22 times the sum of their covalent radii plus 0.1 Å, and hollows of different stacking aren't told apart. Wavenumbers are with the slab held still, so by the reduced mass the stretch of a bond to one of its atoms is too low, by up to about half where that atom is much the lighter. The layer is held still too, so the stretch of a heavy atom's bond to one of its light atoms can be several times too low. The layer's copies are spectators, and whatever the equation names is added to them. Every structure has that same count, which stay whole on the slab but are arranged anew, and its energy is taken against the layer alone, as its own search arranged it, which needn't be the lowest way. What is added can squeeze the spectators into the rest of a small cell, which can cost more than on a wide face at this coverage. Only a metal atom that is added, bare or in a complex, may bond to spectators, and not if one of its ligands is their like. Any other bond to one counts as another species, and so as another step. Whether such a layer would form, or last at a process's temperature, isn't tested here. Each reactant and product is at its lowest found, in a cell of its own with the whole layer. But Ru(acac)3* was sought by landing the free molecule, so a lower form may lie behind a barrier. A path may pass through such a form, and the values still count from the given one.", "the_layer_alone_in_rev-vdW-DF2": {"copies_by_their_bonds": {"H to 3 Ru": 8}}, "search": "The learned potential PET-MAD began 64 scans, and refined the lowest.", "known_errors": ["Against 15 barriers of small molecules on Ru, Rh, Ir and NiAl, derived from measurements (three are those of functionals that match molecular beams, one of them RPBE), the mean absolute error was 0.41 eV (46% of the mean size) in rev-vdW-DF2, 0.50 (55%) in r²SCAN+rVV10, 0.35 (39%) in optB88-vdW and 0.16 (18%) in RPBE. On average rev-vdW-DF2 put the 7 from the gas 0.56 eV (77%) too low, the 5 splittings on the surface 0.29 eV (31%) too low and the 3 recombinations 0.28 eV (22%) too high. In rev-vdW-DF2, 29 differences between them of over 0.2 eV (0.87 on average) were 58% off, and 86% had the right sign. So rev-vdW-DF2 missed our pass mark (0.2 eV and 25%, with differences under 50% off and 85% right in sign). RPBE met it. Trends between faces are barely tested. No measured case had a halogen, a precursor or a large ligand, or was on Mo or a silicide.", "In all 26 whole reactions that were checked against tabulated enthalpies (of metal halides, carbonyls and RuO₄), all four methods put the way from the gaseous precursor to the film too far uphill, by a mean 1.6 to 1.9 eV a molecule (47% to 57% of the mean size). Their spread doesn't show this error, and how it's shared among the steps is unknown.", "That check is of clean faces. Among spectators only two values were checked, water's binding among O on Ru and CO's barrier to burning among O on Rh (with 0.44 of a layer, against the measured 0.5), and the mean absolute error was 0.18 eV (20% of the mean size) in rev-vdW-DF2, 0.33 (37%) in r²SCAN+rVV10, 0.18 (21%) in optB88-vdW and 0.27 (30%) in RPBE. These are too few for a pass.", "A lower arrangement may exist. A fragment that is no step's reactant has seldom had such a start.", "Of 161 random states and tops on covered faces, a search twice as long from another seed found one lower by over 0.1 eV for 29 (18%), by 1.12 eV at most, and only a higher one for 25. It found one for 1 of the 2 that had none.", "In 14 random cases with no spin in the narrower cells, VASP's r²SCAN+rVV10 gave the saddles' heights over their two ends within 0.008 eV of this program's on average (1.0% of their mean size), and 0.04 eV at worst."], "outcome": "Its barrier is unknown, which doesn't show that the step is slow. DFT converged no saddle on the lowest proposed path, and gave no sound estimate of its top.", "run_times": ["a search for a fragment's layers with the learned potential PET-MAD (138 atoms): 2,236 s on 16 vCPUs (AMD EPYC).", "anneals by molecular dynamics, and relaxations with a learned potential, and not DFT (108 atoms): 97 s on one shared H100.", "relaxations with a learned potential, and not DFT (108 atoms): 1 s on one shared H100.", "rev-vdW-DF2 relaxation of a slab in our DFT code, 4 runs (108 atoms): 61 to 73 s each on 16 vCPUs (AMD EPYC).", "rev-vdW-DF2 single point on a slab in our DFT code, with a search for lower electronic states, 3 runs (108 atoms): 52 to 972 s each on 16 vCPUs (AMD EPYC).", "a search for a fragment's poses with the learned potential PET-MAD (143 atoms): 813 s on 16 vCPUs (AMD EPYC).", "a search for a step's saddles with the learned potential PET-MAD, 2 runs (144 to 152 atoms): 5,432 to 6,508 s each on 16 vCPUs (AMD EPYC).", "a search for a fragment's poses among spectators with the learned potential PET-MAD (151 atoms): 598 s on 16 vCPUs (AMD EPYC).", "a run of our DFT code that needed more memory (152 atoms): 1,381 s on 16 vCPUs (AMD EPYC).", "rev-vdW-DF2 search for a saddle and its ends in our DFT code, with the learned potential PET-MAD choosing the steps (152 atoms): 4,491 s on 32 vCPUs (Intel Xeon).", "r²SCAN+rVV10 single point on a slab in our DFT code, with a search for lower electronic states (108 atoms): 416 s on 16 vCPUs (AMD EPYC).", "optB88-vdW single point on a slab in our DFT code, with a search for lower electronic states (108 atoms): 87 s on 16 vCPUs (AMD EPYC).", "RPBE single point on a slab in our DFT code, with a search for lower electronic states (108 atoms): 66 s on 16 vCPUs (AMD EPYC).", "rev-vdW-DF2 relaxation of a held top in our DFT code, with the learned potential PET-MAD choosing the steps (152 atoms): 912 s on 16 vCPUs (AMD EPYC)."]}